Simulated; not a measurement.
{"film": "fluorosilicate glass (SiOF) with 7% F", "guest": "Au", "charge": "0", "method": "Plane-wave PAW DFT in our DFT code, at Γ, in fixed periodic cells with one added atom of the guest. Many starts were proposed by a learned potential, and r²SCAN found every structure here, with a cutoff of 330 eV, coarse grids and a held total spin. Energies are single points at those structures, with a free spin and the program's search for lower electronic states, in r²SCAN, r²SCAN+rVV10 and PBEsol at 570 eV, and in HSE06 and DD-PBE0 at 510 eV. (The cutoffs are smooth, and the program's warnings quote their upper ends, 10% higher.) Another method may prefer another site, spin or path than r²SCAN's. DD-PBE0 is PBE0 with 1/ε∞ of exact exchange, here 0.48. A full shell with a wide gap was tested for a magnetic state only in r²SCAN. There is no spin–orbit coupling, and no thermal or zero-point term. A cell's highest filled and lowest empty Kohn–Sham levels are given where they lie at the guest, shifted for its images, which can put them outside the gap.", "cells": "The film is modelled by 5 periodic cells, with no surface, which were chosen from 12 for a low energy and a wide gap. Each was built from chosen groups, with no dangling bond, by Wooten, Winer and Weaire's bond switching on our own rough springs, at a chosen 2.1 g/cm³, so its chemistry is assumed, and a deposited film has more defects. The learned potential PET-MAD-S 1.6 then relaxed each, with or without a brief anneal, and kept whichever of 50 or more local disturbances lowered it, and r²SCAN+rVV10 relaxed it to zero stress. This record uses 3 of them.", "check_against_measurements": "This film and charge haven't been checked. In the method's main check, which it missed, singly charged ions' barriers in SiO₂ and As₂Se₃ were about a quarter too low. Six looser comparisons were from 56% too low to 31% too high, and four disputed or doubtful measurements were missed by factors of 2 to 9.", "known_errors": "Cells' barriers scatter by a median 21% of their mean. A missed chain leaves a barrier too high, and a missed site too low. Searched twice as hard from another seed, 11 barriers under 2.8 eV moved by a mean of 7% (37% at worst). Higher ones are usually too high: 11 moved by a mean of 12% (39% at worst), mostly downwards. The RPA, at r²SCAN's structures, differed from 113 full shells' barriers by a mean of 4%, and VASP's r²SCAN from 14 barriers by 1%. In cells four times as large, 9 barriers at charge +1 moved by a mean of 1.4%, and 3 other saddles weren't found again. Real films have rarer and deeper traps, and other defects, than a few small cells do.", "film_alone": {"atoms_in_a_cell": {"Si": 36, "F": 8, "O": 68}, "density_g_per_cm3": 2.2, "r²SCAN_permittivity_at_Γ_as_a_median_of_three_cells": {"static": 3.58, "optical": 2.07}, "gap_at_Γ_eV": {"r²SCAN": 6.57, "r²SCAN+rVV10": 6.45, "PBEsol": 5.86, "HSE06": 7.68, "DD-PBE0": 10.86}}, "definitions": "A cell's barrier is the highest top on the lowest chain of hops found that takes the guest from its lowest site to a site at least 10 Å away, and counts from the lowest site. The search, in r²SCAN, pulled the guest from the low sites in many directions, ran elastic bands between some of them, converged the saddles that mattered, and relaxed to both sides of each. The other methods were run only at the first site and r²SCAN's one or two highest tops, so they can miss their own highest. It's that atom's own barrier, with no field and no other defect. The charge is the whole cell's, and the barrier has no correction for its images. The film's strain energy is that of its atoms as they stand, with the guest taken away, over the untouched film. Its lasting change compares the last site with the first, each emptied and relaxed. Two of the film's atoms count as bonded up to 0.33 Å over their covalent radii's sum, unless both are Si, Ge, B or P and they share two or more N, O or C neighbours. A bond is listed as broken or made only if their distance also changes by over 0.5 Å, and a metal's contacts with metals, Si or Ge aren't listed.", "this_charge's_mean_energy_over_the_stablest_at_mid-gap_eV": {"r²SCAN": 0.0, "HSE06": 0.23}, "mean_barrier_eV": {"r²SCAN": 0.76, "r²SCAN+rVV10": 0.73, "PBEsol": 0.55, "HSE06": 0.92, "DD-PBE0": 0.98}, "methods_spread_percent_of_r²SCAN's": 57, "methods_agree_on_the_cells'_order": true, "rates": {"about": "log₁₀ of the rate a second of such a move, from each method's mean barrier, with an assumed prefactor of 10¹³ a second, no field, and the film and the charge unchanged. An error of 0.2 eV is 1.5 powers of ten at 400 °C.", "100 °C": {"r²SCAN": 2.7, "r²SCAN+rVV10": 3.1, "PBEsol": 5.6, "HSE06": 0.6, "DD-PBE0": -0.2, "r²SCAN's_slowest_and_fastest_cells": [1.5, 4.3]}, "400 °C": {"r²SCAN": 7.3, "r²SCAN+rVV10": 7.5, "PBEsol": 8.9, "HSE06": 6.1, "DD-PBE0": 5.7, "r²SCAN's_slowest_and_fastest_cells": [6.6, 8.2]}}, "by_cell": {"cell 1": {"search": "175 pulls and 5 bands met 20 sites and 7 converged saddles, in 4,015 force calls, of which the last 3,668 gained little or nothing.", "barrier_eV": {"r²SCAN": 0.8, "r²SCAN+rVV10": 0.77, "PBEsol": 0.53, "HSE06": 0.96, "DD-PBE0": 1.04}, "r²SCAN": {"lowest_site": {"film's_bonds_changed": "none", "neighbours_Å": "none (the nearest is O at 3.23)", "guest's_Bader_charge_e": 0.04, "cell's_moment_μB": 1.0, "guest's_Hirshfeld_moment_μB": 0.78, "highest_filled_level": {"over_the_film's_valence_edge_eV": 2.63, "share_on_the_guest": 0.76}, "lowest_empty_level": {"over_the_film's_valence_edge_eV": 3.74, "share_on_the_guest": 0.74}, "film's_strain_energy_eV": 0.01, "atoms_within_3.6_Å_of_the_guest_xyz": "O -1.83 -2.02 1.73; F -0.83 2.69 -1.62; O -3.19 0.17 1.13; O -1.37 -2.84 -1.24; O 2.40 1.32 -2.03; O 3.25 -0.82 -0.76; O 1.74 -0.05 2.99; O 2.44 -2.03 1.42; O 3.19 1.49 0.55"}, "highest_top": {"distance_from_the_lowest_site_Å": 3.0, "film's_bonds_changed_since_then": "none", "neighbours_Å": "O 2.57", "guest's_Bader_charge_e": 0.01, "cell's_moment_μB": 1.0, "guest's_Hirshfeld_moment_μB": 0.63, "highest_filled_level": {"over_the_film's_valence_edge_eV": 3.49, "share_on_the_guest": 0.61}, "lowest_empty_level": {"over_the_film's_valence_edge_eV": 4.4, "share_on_the_guest": 0.6}, "film's_strain_energy_eV": 0.36, "atoms_within_3.6_Å_of_the_guest_xyz": "O -0.33 1.17 2.26; O 1.46 -2.08 -0.94; O -0.07 -0.65 -2.72; O 0.98 -1.15 2.48; O -1.70 1.43 -1.95; Si 0.28 -2.10 -2.07; Si -0.20 -0.24 3.07; O -1.50 2.70 0.35; O -1.07 -2.72 -1.47; Si -1.37 0.28 -3.02; Si -1.22 2.46 1.92; O -1.59 -1.05 2.98; Si -2.43 2.47 -0.95; O -1.79 -2.91 1.10"}, "hops": [{"top_eV": 0.8, "neighbours_at_the_top_Å": "O 2.57", "next_site_eV": 0.42, "neighbours_there_Å": "none (the nearest is O at 2.71)", "guest_moves_Å": 5.2, "film's_largest_move_Å": 0.3}, {"top_eV": 0.5, "neighbours_at_the_top_Å": "none (the nearest is F at 2.83)", "next_site_eV": 0.09, "neighbours_there_Å": "none (the nearest is O at 2.93)", "guest_moves_Å": 4.2, "film's_largest_move_Å": 0.3}, {"top_eV": 0.37, "neighbours_at_the_top_Å": "none (the nearest is O at 2.69)", "next_site_eV": 0.0, "neighbours_there_Å": "none (the nearest is O at 3.23)", "guest_moves_Å": 5.1, "film's_largest_move_Å": 0.2}], "film's_bonds_changed_at_the_end": "none", "lasting_change_in_the_film_eV": 0.0}}, "cell 2": {"search": "158 pulls and 6 bands met 24 sites and 4 converged saddles, in 4,038 force calls, of which the last 3,648 gained little or nothing.", "barrier_eV": {"r²SCAN": 0.64, "r²SCAN+rVV10": 0.63, "PBEsol": 0.47, "HSE06": 0.72, "DD-PBE0": 0.75}, "r²SCAN": {"lowest_site": {"film's_bonds_changed": "none", "neighbours_Å": "none (the nearest is O at 2.88)", "guest's_Bader_charge_e": 0.02, "cell's_moment_μB": 1.0, "guest's_Hirshfeld_moment_μB": 0.71, "highest_filled_level": {"over_the_film's_valence_edge_eV": 2.76, "share_on_the_guest": 0.7}, "lowest_empty_level": {"over_the_film's_valence_edge_eV": 3.79, "share_on_the_guest": 0.69}, "film's_strain_energy_eV": 0.03, "atoms_within_3.6_Å_of_the_guest_xyz": "O 2.21 -1.80 -0.45; O -2.26 -0.55 -1.94; O -2.16 -0.66 2.11; O 0.32 -1.43 2.81; O 0.20 3.11 -0.68; O 0.42 1.61 -2.84; O -1.95 2.07 -1.81; Si -0.99 -0.60 3.24; Si -0.48 2.70 -2.08; O 3.56 0.28 0.26; Si 3.30 -1.27 0.60"}, "highest_top": {"distance_from_the_lowest_site_Å": 4.5, "film's_bonds_changed_since_then": "none", "neighbours_Å": "none (the nearest is O at 2.69)", "guest's_Bader_charge_e": 0.01, "cell's_moment_μB": 1.0, "guest's_Hirshfeld_moment_μB": 0.64, "highest_filled_level": {"over_the_film's_valence_edge_eV": 3.26, "share_on_the_guest": 0.62}, "lowest_empty_level": {"over_the_film's_valence_edge_eV": 4.2, "share_on_the_guest": 0.62}, "film's_strain_energy_eV": 0.38, "atoms_within_3.6_Å_of_the_guest_xyz": "O 1.18 -1.71 -1.70; O -2.03 1.05 1.50; O -1.35 2.33 -0.69; O -0.64 -0.81 2.72; Si 2.50 -0.99 -1.12; F 2.60 -1.28 0.43; O 2.61 0.56 -1.51; Si -2.59 1.82 0.20; Si -2.13 -0.29 2.37; Si 0.22 -1.78 -3.01"}, "hops": [{"top_eV": 0.64, "neighbours_at_the_top_Å": "none (the nearest is O at 2.69)", "next_site_eV": 0.03, "neighbours_there_Å": "none (the nearest is O at 3.05)", "guest_moves_Å": 8.2, "film's_largest_move_Å": 0.2}, {"top_eV": 0.61, "neighbours_at_the_top_Å": "none (the nearest is O at 2.67)", "next_site_eV": 0.0, "neighbours_there_Å": "none (the nearest is O at 2.88)", "guest_moves_Å": 5.3, "film's_largest_move_Å": 0.2}], "film's_bonds_changed_at_the_end": "none", "lasting_change_in_the_film_eV": 0.0}}, "cell 3": {"search": "351 pulls and 10 bands met 37 sites and 18 converged saddles, in 7,805 force calls, of which the last 3,717 gained little or nothing.", "barrier_eV": {"r²SCAN": 0.85, "r²SCAN+rVV10": 0.79, "PBEsol": 0.65, "HSE06": 1.08, "DD-PBE0": 1.15}, "r²SCAN": {"lowest_site": {"film's_bonds_changed": "none", "neighbours_Å": "none (the nearest is O at 3.16)", "guest's_Bader_charge_e": 0.03, "cell's_moment_μB": 1.0, "guest's_Hirshfeld_moment_μB": 0.77, "highest_filled_level": {"over_the_film's_valence_edge_eV": 2.5, "share_on_the_guest": 0.76}, "lowest_empty_level": {"over_the_film's_valence_edge_eV": 3.61, "share_on_the_guest": 0.74}, "film's_strain_energy_eV": 0.01, "atoms_within_3.6_Å_of_the_guest_xyz": "O -1.98 -2.10 -1.28; O 2.95 0.46 1.30; O -1.34 3.00 0.46; O 1.22 2.10 2.38; O -1.42 1.70 2.70; O 2.14 1.93 -1.99; O -1.17 -3.17 1.00; O 3.12 -1.72 -0.04; O -3.27 1.25 0.82"}, "highest_top": {"distance_from_the_lowest_site_Å": 7.5, "film's_bonds_changed_since_then": "none", "neighbours_Å": "O 2.57", "guest's_Bader_charge_e": 0.01, "cell's_moment_μB": 1.0, "guest's_Hirshfeld_moment_μB": 0.61, "highest_filled_level": {"over_the_film's_valence_edge_eV": 3.29, "share_on_the_guest": 0.59}, "lowest_empty_level": {"over_the_film's_valence_edge_eV": 4.19, "share_on_the_guest": 0.58}, "film's_strain_energy_eV": 0.39, "atoms_within_3.6_Å_of_the_guest_xyz": "O -0.67 1.27 2.13; F -2.11 -1.65 0.26; O 2.70 0.09 -0.56; O -1.42 -0.79 -2.28; O 1.11 -0.15 -2.70; O 2.02 1.08 1.86; Si -1.83 -1.99 -1.26; Si 2.81 1.33 0.48; Si 0.76 1.07 2.86; O -2.97 1.08 0.90; Si -2.24 0.89 2.33; Si 2.59 -0.35 -2.11; Si -0.34 -0.29 -3.39; F 1.45 -3.11 0.09; F 2.26 2.65 -0.17; O -0.72 -3.16 -1.34"}, "hops": [{"top_eV": 0.64, "top_is": "the highest point of a pull or a band, as no saddle converged", "neighbours_at_the_top_Å": "none (the nearest is F at 2.66)", "next_site_eV": 0.32, "neighbours_there_Å": "none (the nearest is O at 3.04)", "guest_moves_Å": 0.1, "film's_largest_move_Å": 1.7, "lesser_sites_passed": 1}, {"top_eV": 0.83, "neighbours_at_the_top_Å": "none (the nearest is O at 2.63)", "next_site_eV": 0.63, "neighbours_there_Å": "none (the nearest is F at 2.69)", "guest_moves_Å": 6.0, "film's_largest_move_Å": 1.6, "lesser_sites_passed": 3}, {"top_eV": 0.85, "neighbours_at_the_top_Å": "O 2.57", "next_site_eV": 0.06, "neighbours_there_Å": "none (the nearest is O at 2.93)", "guest_moves_Å": 4.1, "film's_largest_move_Å": 0.5}, {"top_eV": 0.35, "neighbours_at_the_top_Å": "none (the nearest is F at 2.60)", "next_site_eV": 0.05, "neighbours_there_Å": "none (the nearest is O at 3.21)", "guest_moves_Å": 6.1, "film's_largest_move_Å": 0.2}], "film's_bonds_changed_at_the_end": "none", "lasting_change_in_the_film_eV": 0.0}}}, "run_times": ["further relaxations at one charge, in r²SCAN at the searches' cutoff, in our DFT code, 3 runs (113 atoms): 83 to 130 s each on one H100.", "a stretch of the search for hops, in r²SCAN at the searches' cutoff, in our DFT code, 3 runs (113 atoms): 909 to 1,702 s each on one H100.", "single points in r²SCAN, with the search for lower states, in our DFT code, 7 runs (112 to 113 atoms): 94 to 600 s each on 8 vCPUs (AMD EPYC 9755).", "single points in r²SCAN, then r²SCAN+rVV10, then PBEsol, with the search for lower states, in our DFT code, 8 runs (113 atoms): 177 to 230 s each on 8 vCPUs (AMD EPYC 9755).", "single points in HSE06, then DD-PBE0, with the search for lower states, in our DFT code, 8 runs (113 atoms): 25 to 38 s each on one H100.", "relaxations of the film with the guest taken out, in r²SCAN at the searches' cutoff, in our DFT code, 3 runs (112 atoms): 100 to 125 s each on 4 vCPUs (AMD EPYC 9755)."]}